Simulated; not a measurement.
{"formula": "Fe6AlSi", "space_group": "P4/mmm", "property": "magnetic ground state among collinear orders", "method": {"name": "r²SCAN", "program": "dft", "known_error": "On metals of V to Ni other than oxides and halides in our tests, it told rightly whether a magnet has a net moment or is an antiferromagnet in 82 of 96, made strong magnets' net moments 14% too large on average, and gave moments to 13 of 22 that have no magnetic order. Its competing phases and elements may have used one too. Put on one zero, their energies agreed within 0.13 meV per atom in nine of ten, but about one magnetic run in fifty ended in another state."}, "notes": ["The moments are spins alone, and a site's is that within a sphere whose radius is about 0.4 of its atom's shortest bond.", "A label such as Fe1 counts that element's sites, in the structure's order.", "Moments that are too large can reverse the polarisation's sign, as they do in iron.", "r²SCAN puts the magnetic metals Cr, Fe and Co too low in energy beside many of their compounds, so one that has been made can seem unstable, most of all where that element is among its competing phases.", "In our tests r²SCAN made most magnetic metals' net moments too large, a few by over half. A weak moment can be several times too large, and even a large one may not be real."], "caution": "Some of these results are doubtful; see the notes after them.", "structure": {"cell": {"a": 4.186, "c": 5.356}, "sites": [["Fe", "1a", 0, 0, 0], ["Fe", "1d", 0.5, 0.5, 0.5], ["Fe", "4i", 0, 0.5, 0.2398], ["Al", "1b", 0, 0, 0.5], ["Si", "1c", 0.5, 0.5, 0]], "relaxed_in": "r²SCAN", "starting_structure": "a calculated one from the Open Quantum Materials Database"}, "values": {"magnetic_order": "ferromagnetic", "kind_of_order_is_decided_in_this_method": true, "net_moment_μB_per_formula_unit": 14.41, "magnetisation_T": 1.79, "site_moments_μB": {"Fe1": 2.65, "Fe2": 2.71, "Fe3": 2.47, "Al": -0.12, "Si": -0.09}, "spin_polarisation_at_fermi_level_percent": -41, "list_of_orders": [{"order": "parallel spins", "energy_meV_per_magnetic_atom": 0}, {"order": "spins opposed in half of the Fe1–Fe3 pairs at 2.45 Å, none of the Fe2–Fe3 pairs at 2.51 Å and all of the Fe3–Fe3 pairs at 2.58 Å", "energy_meV_per_magnetic_atom": 101}, {"order": "spins opposed in 1/4 of the Fe1–Fe3 pairs at 2.45 Å, 1/4 of the Fe2–Fe3 pairs at 2.51 Å and none of the Fe3–Fe3 pairs at 2.58 Å", "energy_meV_per_magnetic_atom": 107}, {"order": "spins opposed in all of the Fe1–Fe3 pairs at 2.45 Å, none of the Fe2–Fe3 pairs at 2.51 Å and none of the Fe3–Fe3 pairs at 2.58 Å", "energy_meV_per_magnetic_atom": 193}]}, "measured": ["Measured on Fe3Al0.5Si0.5 (alloy, Fm-3m): saturation moment per atom 1.18 μB (spontaneous magnetisation at 300 K, vibrating sample magnetometer).", "Measured on Fe3Al0.5Si0.5 (alloy): saturation moment per atom 1.38 μB (10 K, spontaneous magnetisation, vibrating sample magnetometer)."], "ground_state": {"method": "r²SCAN", "program": "dft", "energy_above_hull_meV_per_atom": 22}, "notes_on_the_results": {"notes": ["By their coarse meshes of k-points, the list's energies can be several meV off.", "The polarisation is averaged over about 0.1 eV, and is negative since it favours the minority spin.", "In a separate calculation of its elastic constants at 0 K, a strain lowered the structure's energy, so it came out mechanically unstable. These values are for it undistorted.", "Another structure of this formula, one built by analogy with a form of Ni₆AlSi, in space group P4/mmm too but with its atoms arranged differently, lies 13 meV per atom below the crystal.", "This is the lowest state found from 17 collinear starts. The list's distances and energies, per Fe, are from rougher runs with fewer k-points, on the structure relaxed from parallel spins. With the two compared states relaxed and with the full k-points, the best other state of this shape (spins opposed in 1/4 of the Fe1–Fe3 pairs at 2.45 Å, 1/4 of Fe2–Fe3 at 2.51 Å and half of Fe3–Fe3 at 2.58 Å) lies 113 meV per Fe higher. One opposed order ends in a cell of another shape, which differs from this one by a strain of up to 15%, and lies 55 meV per Fe above this state. That isn't a coupling of the spins. An order that turns over less often, as with two layers up and two down, or unevenly, as with one spin in four, lies closer to parallel spins, at +55 meV per Fe with the full k-points, but isn't counted as the best other state. At least one more order whose period is longer than the shortest in its direction lies closer too, and isn't counted either. The list leaves out further states, from +112 up."]}}